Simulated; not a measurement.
{"material": "ErAu₂ on GaAs(001)", "family": "metallic compounds on III–V and II–VI semiconductors", "design": {"semiconductor": "GaAs", "face": "(001)", "contact": "ErAu2"}, "name": "ErAu₂ on GaAs(001)", "semiconductor": "GaAs", "semiconductor_face": "(001)", "contact": "ErAu2", "contact_structure": "relaxed from COD 1510393", "contact_space_group": "I4/mmm", "spin": "none, so any magnetic order is left out", "terminating_element": null, "segregated_element": null, "method": "Periodic cells of alternating semiconductor and contact, each with two interfaces and its own orientation of the contact, which takes the strain. The learned potential PET-MAD chose each cell's endings and arrangement. Our DFT code then relaxed all but the semiconductor's middle in r²SCAN (PAW, 480 eV). A barrier joins r²SCAN's Fermi level to the bulk's HSE06 band edges through the electrostatic potential in that middle, with spin–orbit coupling in the valence edge. It and the interface energy are means of the cell's two interfaces. The interface energy is against the bulk semiconductor and the strained contact, whose strain energy is the learned potential's, at the chemical potentials given, which are in the middle of any range that is left free, and against the pure element for any added atoms. That with no reservoir has each cell at the potentials that favour it least, of those that the two crystals allow. A relaxation has settled once its forces are under 0.12 eV/Å and the next step promises under 0.03 eV, or once they are under 0.35 eV/Å and two steps have gained under 0.03 eV.", "check_against_measurements": {"summary": "This method failed its comparison with measurements on such contacts. Against 47 published barriers of cleanly laid contacts on III–V crystals, nearly all pure metals and two on an antimony-covered face, it was 0.30 eV off (root mean square), and 0.19 eV too low on average. The difference between two contacts on one crystal was 0.22 eV off, which is worse than the 0.17 eV of predicting none, though the difference between two semiconductors under one metal did beat that. These compounds, the ordered alloys and interface energies are unchecked. So these values are this method's, and aren't known to be a real contact's.", "properties": {}}, "known_limit": "Where our DFT code holds a lanthanide's 4f shell in the core, it uses pslibrary's PAW files with an added f projector. That projector was set by agreement with VASP, so a repeat in VASP isn't wholly independent.", "notes": ["arsenic's chemical potential is against its layers as r²SCAN relaxed them, which lie much further apart than in grey arsenic", "the 4f electrons of Er are held in the core, as for a trivalent atom", "every interface is clean and at 0 K; the search lets the outer 3 to 4 Å of each crystal mix, which for a reactive metal can take up most or all of the contact, as that may be only 11 Å thick", "the search is short and can miss the lowest arrangement, and the barriers have no image lowering or band bending", "the k-mesh is shifted to leave out the zone's centre, so states at a band's very edge aren't sampled; a negative barrier means that the Fermi level lies in the band, and its size is rough", "VASP supplied the band edges' small steps from the k-mesh to the true extrema, and the spin–orbit shift", "the learned potential was given Y in place of Er"], "caution": "Some of these results are doubtful; see the notes after them.", "electron_barrier_eV": 0.23, "hole_barrier_eV": 1.0, "hse06_band_gap_eV": 1.23, "interface_energy_J_per_m2": 0.29, "interface_energy_with_no_reservoir_J_per_m2": 1.78, "values_are": "means over the cells", "cells_without_a_result": 0, "barrier_standard_error_eV": 0.14, "barrier_standard_error_is": "from the 0.14 eV by which such a contact's cells usually scatter", "chemical_potentials_against_the_elements_eV": {"Ga": -0.45, "As": -0.45, "Er": -1.45, "Au": -0.73}, "cells": [{"contact_face": "(001)", "contact_strains_percent": [-2.6, -2.6], "area_angstrom2": 64.3, "formula": "As36Au30Er22Ga32", "electron_barrier_eV": 0.23, "hole_barrier_eV": 1.0, "interface_energy_J_per_m2": 0.29, "rough_electron_barriers_at_the_semiconductors_upper_and_lower_faces_from_the_field_in_its_middle_eV": [0.33, 0.12], "k_mesh": [4, 4, 1], "largest_force_eV_per_angstrom": 0.085, "relaxation_settled": true, "thickest_mixed_layer_angstrom": 1.6, "contact_atoms": 52, "contact_atoms_over_3.6_angstrom_from_the_semiconductors": 34, "structure_from_the_learned_potential": {"lattice_angstrom": [[8.019, 0.0, 0.0], [0.0, 8.019, 0.0], [1.7, 0.857, 41.608]], "species": ["Au", "Au", "Au", "Au", "Au", "Au", "Au", "Au", "Au", "Au", "Er", "Er", "Er", "Er", "Er", "As", "As", "As", "As", "Er", "Ga", "Ga", "Ga", "Ga", "As", "As", "As", "As", "Ga", "Ga", "Ga", "Ga", "As", "As", "As", "As", "Ga", "Ga", "Ga", "Ga", "As", "As", "As", "As", "Ga", "Ga", "Ga", "Ga", "As", "As", "As", "As", "Ga", "Ga", "Ga", "Ga", "As", "As", "As", "As", "Ga", "Ga", "Ga", "Ga", "As", "As", "As", "As", "Ga", "Ga", "Ga", "Ga", "As", "As", "As", "As", "Ga", "Ga", "Ga", "Ga", "Er", "As", "As", "As", "As", "Er", "Er", "Er", "Er", "Er", "Au", "Au", "Au", "Au", "Au", "Au", "Au", "Au", "Au", "Au", "Er", "Er", "Er", "Er", "Er", "Au", "Au", "Au", "Au", "Au", "Au", "Au", "Au", "Au", "Au", "Er", "Er", "Er", "Er", "Er"], "cartesian_positions_angstrom": [[3.895, 6.11, -16.974], [7.046, 7.738, -16.873], [0.752, 4.484, -16.869], [2.319, 1.279, -16.844], [5.479, 2.934, -16.84], [1.42, 6.932, -15.416], [6.381, 5.316, -15.401], [7.904, 2.089, -15.302], [4.762, 0.59, -15.206], [3.043, 3.586, -15.187], [3.886, 6.082, -14.043], [0.618, 4.464, -13.693], [5.506, 2.993, -13.634], [7.166, 7.747, -13.647], [2.308, 1.219, -13.616], [1.764, 6.615, -12.209], [5.885, 5.662, -12.089], [7.979, 2.122, -11.786], [4.035, 1.901, -11.389], [3.976, 7.25, -10.519], [1.877, 2.136, -10.099], [6.149, 2.044, -10.055], [1.158, 6.086, -9.851], [6.756, 5.884, -9.816], [1.995, 4.092, -8.615], [6.044, 8.006, -8.569], [1.942, 0.108, -8.552], [6.059, 3.952, -8.505], [3.999, 4.031, -7.158], [0.04, 3.95, -7.104], [3.992, 0.033, -7.077], [8.009, -0.015, -7.025], [4.007, 6.018, -5.709], [4.004, 2.044, -5.702], [8.023, 5.966, -5.689], [8.026, 1.993, -5.657], [6.015, 2.005, -4.253], [6.015, 6.015, -4.253], [2.005, 2.005, -4.253], [2.005, 6.015, -4.253], [6.015, 4.01, -2.835], [6.015, 0.0, -2.835], [2.005, 4.01, -2.835], [2.005, 0.0, -2.835], [0.0, 0.0, -1.418], [0.0, 4.01, -1.418], [4.01, 0.0, -1.418], [4.01, 4.01, -1.418], [0.0, 2.005, 0.0], [0.0, 6.015, 0.0], [4.01, 2.005, 0.0], [4.01, 6.015, 0.0], [2.005, 6.015, 1.418], [2.005, 2.005, 1.418], [6.015, 6.015, 1.418], [6.015, 2.005, 1.418], [2.005, 0.0, 2.835], [2.005, 4.01, 2.835], [6.015, 0.0, 2.835], [6.015, 4.01, 2.835], [4.01, 4.01, 4.253], [4.01, 0.0, 4.253], [8.019, 4.01, 4.253], [8.019, 0.0, 4.253], [4.032, 6.006, 5.633], [4.011, 2.017, 5.707], [8.024, 6.009, 5.712], [7.964, 2.007, 5.687], [1.953, 2.077, 7.041], [2.075, 5.941, 7.052], [5.974, 6.026, 7.097], [6.003, 2.034, 7.179], [2.145, 0.017, 8.341], [1.998, 3.984, 8.578], [6.002, 4.071, 8.599], [6.059, 8.005, 8.618], [0.353, 7.441, 9.73], [0.041, 4.751, 9.833], [3.883, 0.107, 10.012], [3.987, 3.906, 10.05], [6.243, 6.618, 11.236], [3.498, 5.932, 11.405], [4.03, 1.974, 11.714], [0.428, 0.266, 12.137], [7.389, 4.15, 12.218], [1.596, 2.906, 13.529], [3.101, 7.763, 13.576], [6.347, 1.451, 13.68], [4.83, 4.524, 13.693], [0.055, 6.188, 14.104], [5.499, 7.022, 15.139], [2.501, 5.29, 15.234], [3.93, 2.145, 15.277], [0.805, 0.703, 15.373], [7.214, 3.692, 15.412], [3.166, 7.735, 16.815], [4.838, 4.58, 16.848], [6.358, 1.287, 16.85], [1.612, 3.037, 16.868], [7.992, 6.186, 16.993], [5.562, 6.965, 18.443], [0.786, 0.579, 18.459], [7.204, 3.74, 18.471], [3.987, 2.153, 18.433], [2.41, 5.374, 18.467], [3.179, 7.783, 20.031], [6.382, 1.346, 20.03], [4.808, 4.549, 20.032], [1.6, 2.97, 20.044], [7.999, 6.177, 20.036], [5.59, 6.964, 21.559], [0.77, 0.569, 21.566], [7.217, 3.76, 21.57], [3.985, 2.153, 21.563], [2.403, 5.361, 21.568], [8.017, 6.164, 23.126], [3.171, 7.772, 23.128], [1.59, 2.96, 23.164], [6.388, 1.374, 23.142], [4.804, 4.539, 23.141]]}, "structure_relaxed_in_r2scan": {"lattice_angstrom": [[8.019, 0.0, 0.0], [0.0, 8.019, 0.0], [1.698, 0.871, 41.404]], "species": ["Au", "Au", "Au", "Au", "Au", "Au", "Au", "Au", "Au", "Au", "Er", "Er", "Er", "Er", "Er", "As", "As", "As", "As", "Er", "Ga", "Ga", "Ga", "Ga", "As", "As", "As", "As", "Ga", "Ga", "Ga", "Ga", "As", "As", "As", "As", "Ga", "Ga", "Ga", "Ga", "As", "As", "As", "As", "Ga", "Ga", "Ga", "Ga", "As", "As", "As", "As", "Ga", "Ga", "Ga", "Ga", "As", "As", "As", "As", "Ga", "Ga", "Ga", "Ga", "As", "As", "As", "As", "Ga", "Ga", "Ga", "Ga", "As", "As", "As", "As", "Ga", "Ga", "Ga", "Ga", "Er", "As", "As", "As", "As", "Er", "Er", "Er", "Er", "Er", "Au", "Au", "Au", "Au", "Au", "Au", "Au", "Au", "Au", "Au", "Er", "Er", "Er", "Er", "Er", "Au", "Au", "Au", "Au", "Au", "Au", "Au", "Au", "Au", "Au", "Er", "Er", "Er", "Er", "Er"], "cartesian_positions_angstrom": [[3.895, 6.102, -16.93], [7.054, 7.723, -16.82], [0.747, 4.474, -16.823], [2.323, 1.277, -16.807], [5.464, 2.908, -16.792], [1.421, 6.909, -15.361], [6.378, 5.304, -15.339], [7.891, 2.084, -15.242], [4.762, 0.556, -15.142], [3.04, 3.587, -15.141], [3.888, 6.065, -14.048], [0.623, 4.459, -13.727], [5.478, 2.969, -13.681], [7.175, 7.734, -13.677], [2.328, 1.201, -13.703], [1.76, 6.606, -12.214], [5.872, 5.665, -12.08], [7.98, 2.111, -11.762], [3.981, 1.939, -11.382], [3.974, 7.289, -10.615], [1.873, 2.135, -10.088], [6.113, 2.061, -10.081], [1.184, 6.101, -9.851], [6.761, 5.908, -9.824], [1.984, 4.085, -8.585], [6.028, 8.026, -8.578], [1.961, 0.109, -8.537], [6.051, 3.961, -8.506], [3.999, 4.031, -7.161], [0.03, 3.946, -7.096], [3.999, 0.028, -7.102], [8.003, -0.0, -7.057], [4.009, 6.02, -5.696], [4.007, 2.039, -5.691], [8.018, 5.981, -5.685], [8.023, 1.991, -5.64], [6.015, 2.005, -4.253], [6.015, 6.015, -4.253], [2.005, 2.005, -4.253], [2.005, 6.015, -4.253], [6.015, 4.01, -2.835], [6.015, 0.0, -2.835], [2.005, 4.01, -2.835], [2.005, 0.0, -2.835], [0.0, 0.0, -1.418], [0.0, 4.01, -1.418], [4.01, 0.0, -1.418], [4.01, 4.01, -1.418], [0.0, 2.005, 0.0], [0.0, 6.015, 0.0], [4.01, 2.005, 0.0], [4.01, 6.015, 0.0], [2.005, 6.015, 1.418], [2.005, 2.005, 1.418], [6.015, 6.015, 1.418], [6.015, 2.005, 1.418], [2.005, 0.0, 2.835], [2.005, 4.01, 2.835], [6.015, 0.0, 2.835], [6.015, 4.01, 2.835], [4.01, 4.01, 4.253], [4.01, 0.0, 4.253], [8.019, 4.01, 4.253], [8.019, 0.0, 4.253], [4.036, 6.005, 5.632], [4.015, 2.014, 5.706], [8.022, 6.004, 5.705], [7.968, 2.006, 5.683], [1.955, 2.069, 7.069], [2.076, 5.924, 7.07], [5.972, 6.019, 7.13], [6.009, 2.026, 7.207], [2.138, -0.004, 8.346], [1.996, 3.981, 8.609], [5.994, 4.051, 8.611], [6.08, 7.994, 8.625], [0.354, 7.435, 9.788], [0.021, 4.76, 9.886], [3.902, 0.066, 10.003], [3.992, 3.908, 10.104], [6.249, 6.66, 11.332], [3.534, 5.973, 11.412], [4.036, 1.913, 11.705], [0.433, 0.281, 12.171], [7.365, 4.162, 12.26], [1.593, 2.905, 13.578], [3.085, 7.756, 13.675], [6.348, 1.47, 13.749], [4.829, 4.566, 13.801], [0.04, 6.201, 14.151], [5.498, 7.04, 15.136], [2.473, 5.291, 15.208], [3.928, 2.158, 15.251], [0.8, 0.706, 15.363], [7.216, 3.701, 15.421], [3.171, 7.736, 16.827], [4.814, 4.595, 16.863], [6.358, 1.294, 16.857], [1.61, 3.033, 16.87], [8.0, 6.187, 17.008], [5.569, 6.973, 18.417], [0.788, 0.576, 18.43], [7.201, 3.75, 18.437], [3.985, 2.157, 18.4], [2.404, 5.372, 18.44], [3.177, 7.784, 19.959], [6.383, 1.353, 19.968], [4.804, 4.547, 19.965], [1.596, 2.972, 19.978], [8.002, 6.176, 19.99], [5.589, 6.967, 21.48], [0.777, 0.57, 21.502], [7.215, 3.764, 21.509], [3.979, 2.156, 21.501], [2.398, 5.363, 21.505], [8.011, 6.168, 23.034], [3.181, 7.776, 23.023], [1.585, 2.963, 23.064], [6.393, 1.373, 23.032], [4.798, 4.549, 23.029]]}}], "notes_on_the_results": {"notes": ["in cell 1 the two interfaces together are rich in the semiconductor's anions, as the search could choose among a face's endings and add atoms; a real contact with fewer to draw on could have another barrier", "at electron barriers under 0.23 eV the Fermi level is inside r²SCAN's own conduction band, whose electrons may hold the barrier up", "in its cell the two crystals have mixed, so the interface isn't abrupt: the barrier there is that of the mixed layer found, and not of the contact's own crystal and face, and the interface energy includes the heat of that reaction, as far as this thin cell and short search let it go", "the search could add or remove atoms at the chemical potentials given, as if from a reservoir, and the interface energy includes what that gained; had the two crystals been their only source, with pure elements left over, the same cells would give 1.78 J/m², or less if those elements reacted in turn", "the calculated gap is 0.2 to 0.4 eV narrower than the measured one"]}, "run_times": ["structure search with the learned potential PET-MAD (120 atoms): 522 s on 16 vCPUs (AMD EPYC).", "r²SCAN relaxation in our DFT code (120 atoms): 115 s on 16 vCPUs (AMD EPYC).", "r²SCAN single point in our DFT code (120 atoms): 978 s on 16 vCPUs (AMD EPYC)."]}